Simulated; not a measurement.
{"formula": "Sr3VN3", "space_group": "P6_3/m", "property": "Bader charges", "method": {"name": "r²SCAN, with Bader's analysis of the density", "program": "our DFT code", "known_error": "In our tests on over 100 crystals, our DFT code's and VASP's mean charges of an element differed by 0.01 e in the median, and by about 0.3 e at most, in perchlorates, where our DFT code's match a calculation with all the electrons."}, "notes": ["A Bader charge is not an oxidation state: in a salt it's usually smaller, and in an alloy it also counts how the atoms share the space.", "Our own script averages the atoms' charges, and gives any maximum of the density on a bond between two like atoms of a non-metal or metalloid to those atoms."], "caution": "The crystal's structure or ground state is in some doubt; see the notes after the results.", "structure": {"cell": {"a": 7.706, "c": 5.368}, "sites": [["Sr", "6h", 0.3693, 0.0946, 0.25], ["V", "2c", "1/3", "2/3", 0.25], ["N", "6h", 0.1235, 0.7094, 0.25]], "relaxed_in": "r²SCAN", "starting_structure": "a calculated one from the Alexandria database"}, "values": {"mean_charges_e": {"Sr": 1.42, "V": 1.08, "N": -1.78}, "mean_basin_volumes_Å3": {"Sr": 19.8, "V": 15.4, "N": 21.0}}, "ground_state": {"method": "r²SCAN", "program": "our DFT code", "energy_above_hull_meV_per_atom": 70, "magnetic_order": "none"}, "notes_on_the_results": {"notes": ["The remaining notes are on the crystal's structure and ground state.", "In r²SCAN, a gap as narrow as this crystal's is often half the real one, or less."]}, "run_times": {"this_property": ["Our DFT code, r²SCAN single point with Bader charges (14 atoms, 175 k-points): 14 s on 4 vCPUs (AMD EPYC)."]}}